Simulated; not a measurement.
{"fragment": "SiCl2F2", "formula": "SiCl2F2", "face": "MnP-type RhSi(011)", "about": "Part of a network of reactions for the thermal atomic layer deposition of RhSi on itself. The slab was cut from the crystal at rev-vdW-DF2's lattice (a = 5.570, b = 3.107, c = 6.393 Å), and is 7.0 Å thick, with its lowest 50% of atoms held and Si outermost. In rev-vdW-DF2 it had the lowest surface energy of 38 endings of 9 low-index faces that aren't polar, each in its smallest cell, at chemical potentials midway between those of the film's equilibria with its two neighbouring solids. In rev-vdW-DF2's tests of this slab with Cl, CO and an adatom, a finer k-mesh than the energies' moved an energy of adsorption by up to 0.02 eV (1.2%), and more held layers by 0.05 eV (3.8%), where the percentages are of those energies' mean size. The film is taken to be this form of the crystal, though it may grow in another, or be amorphous.", "method": "Plane-wave PAW DFT. rev-vdW-DF2 made the structures and vibrations, from starts that learned potentials proposed, and r²SCAN+rVV10, optB88-vdW and RPBE are single points on those structures. optB88-vdW is close kin to rev-vdW-DF2, so their agreement shows little, and RPBE has no dispersion, so it binds large fragments too weakly. A star marks what is adsorbed. Each fragment is alone in its cell on a clean face, where a film that grows is crowded and rough. Energies are electronic, with no zero-point energy unless they say so. The slab is Rh48Si48, with its lowest 48 atoms held, in a cell of 1.58 nm² by 25 Å, with a dipole correction. Its k-mesh is 2×2 shifted for structures and 2×2 shifted for energies, which are extrapolated from a Gaussian smearing of 0.2 eV. Each energy had a search for lower electronic states. rev-vdW-DF2's also tested for a magnet, and the other methods have spin only where it found one. Free molecules and solids were relaxed in rev-vdW-DF2 too, in cells and meshes of their own, and each method has one cutoff for them and the slab. Atoms count as bonded within 1.22 times the sum of their covalent radii plus 0.1 Å, and hollows of different stacking aren't told apart. Wavenumbers are with the slab held still, so by the reduced mass the stretch of a bond to one of its atoms is too low, by up to about half where that atom is much the lighter.", "search": "The learned potential PET-MAD relaxed 112 starts, which were made by bringing the free molecule down onto the face, so a form that lies behind a barrier isn't among them. It then tried 96 changes to the lowest. Another learned potential relaxed 144 more starts. DFT relaxed 5 of the proposed structures.", "known_errors": ["Against 9 binding energies of H, O and small molecules on Ru, Rh and Ir, derived from measurements, the mean absolute error was 0.33 eV (29% of the mean size) in rev-vdW-DF2, 0.49 (43%) in r²SCAN+rVV10, 0.33 (29%) in optB88-vdW and 0.29 (25%) in RPBE. In rev-vdW-DF2, all of them were too strong. RPBE's error is mostly that of NH₃ and two alkanes, which it binds too weakly or not at all. In rev-vdW-DF2, 7 differences between them of over 0.2 eV (0.61 on average) were 25% off, and 100% had the right sign. So rev-vdW-DF2 missed our pass mark (0.2 eV and 25%, with differences under 50% off and 85% right in sign). Trends between faces are barely tested. No measured case had a halogen, a precursor or a large ligand, or was on Mo or a compound.", "A random 75 early fragments were searched again, about three times as hard and from another seed. In rev-vdW-DF2 that found a state over 0.1 eV lower (3% of a mean formation energy) in 6 of them, by at most 0.8 eV. The larger ones among them had had about 50 to 65 starts on PET-MAD, where later ones have 112."], "adsorption_energy_eV": {"reaction": "SiCl2F2(g) → SiCl2F2*", "rev-vdW-DF2": -0.37, "r²SCAN+rVV10": -0.45, "optB88-vdW": -0.48, "RPBE": 0.23, "range": "0.71 eV, 186% of their mean size (0.11 eV without RPBE)", "signs": "differ, but only by RPBE's"}, "formation_energy_eV": {"reaction": "2 HF(g) + SiH4(g) + 2 HCl(g) → SiCl2F2* + 4 H2(g)", "rev-vdW-DF2": -4.5, "r²SCAN+rVV10": -4.86, "optB88-vdW": -4.77, "RPBE": -3.45, "range": "1.41 eV, 32% of their mean size (0.36 eV without RPBE)", "signs": "agree"}, "desorption": {"about": "Whole, by detailed balance with an ideal gas, assuming that every collision sticks with no barrier, on 15 sites a nm². It may react sooner. The adsorbate's atoms vibrate harmonically on a rigid slab, with imaginary modes and those under 50 cm⁻¹ raised to that, which understates the entropy of what is loosely bound.", "°C": [200, 300, 400], "rev-vdW-DF2_zero_point_change_on_adsorbing_eV": 0.02, "free_energy_of_adsorption_at_10_Pa_eV": {"rev-vdW-DF2": [0.83, 1.06, 1.3], "r²SCAN+rVV10": [0.75, 0.99, 1.22], "optB88-vdW": [0.72, 0.95, 1.19]}, "log10_rate_constant_per_s": {"rev-vdW-DF2": [12.7, 13.1, 13.5], "r²SCAN+rVV10": [11.9, 12.5, 12.9], "optB88-vdW": [11.5, 12.2, 12.6], "range": [1.2, 0.9, 0.9]}, "unbound_at_this_structure_or_too_weakly_bound_for_a_rate_in": ["RPBE"]}, "in_rev-vdW-DF2": {"bonded": "no bond to the slab", "bonds_to_the_slab_Å": "none, and the nearest contact is 3.53 Å", "own_bonds_Å": {"F1–Si2": 1.58, "Si2–F3": 1.58, "Si2–Cl4": 2.02, "Si2–Cl5": 2.02}, "bader_charge_e": -0.05, "bader_charges_e": {"F1": -0.83, "Si2": 3.11, "F3": -0.85, "Cl4": -0.74, "Cl5": -0.74}, "work_function_eV": {"clean": 4.84, "with_it": 4.87}, "largest_move_of_a_slab_atom_Å": 0.01, "wavenumbers_cm-1": "7 19 24 36 37 41 163 194 255 292 304 486 614 866 940", "poses_and_their_eV_above_it_on_the_structures_mesh": [["no bond to the slab", 0.0], ["no bond to the slab", 0.03], ["no bond to the slab", 0.06], ["no bond to the slab", 0.09]], "structure_Å": "F1 0.00 0.00 5.10; Si2 0.11 -0.07 3.53; F3 1.32 -1.02 3.17; Cl4 0.48 1.79 2.80; Cl5 -1.61 -0.84 2.78"}, "run_times": ["a search for a fragment's poses with the learned potential PET-MAD (101 atoms): 439 s on 16 vCPUs (AMD EPYC).", "relaxations with a learned potential, and not DFT (101 atoms): 24 s on one shared H100.", "rev-vdW-DF2 relaxation of a slab, 6 runs (96 to 101 atoms): 34 to 970 s each on 16 vCPUs (AMD EPYC, Intel Xeon).", "rev-vdW-DF2 single point on a slab, with a search for lower electronic states, 3 runs (96 to 101 atoms): 30 to 241 s each on 16 vCPUs (AMD EPYC).", "r²SCAN+rVV10 single point on a slab, with a search for lower electronic states, 2 runs (96 to 101 atoms): 138 to 147 s each on 16 vCPUs (AMD EPYC).", "optB88-vdW single point on a slab, with a search for lower electronic states, 2 runs (96 to 101 atoms): 26 to 37 s each on 16 vCPUs (AMD EPYC).", "RPBE single point on a slab, with a search for lower electronic states, 2 runs (96 to 101 atoms): 19 to 28 s each on 16 vCPUs (AMD EPYC).", "rev-vdW-DF2 force constants of an adsorbate by finite differences in the DFT code (101 atoms): 1,301 s on 16 vCPUs (Intel Xeon)."]}